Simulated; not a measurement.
{"formula": "Pd2ZrTe3", "space_group": "P2_1/m", "property": "Bader charges", "method": {"name": "r²SCAN+rVV10, with Bader's analysis of the density", "program": "our DFT code", "known_error": "In our tests on over 100 crystals, our DFT code's and VASP's mean charges of an element differed by 0.01 e in the median, and by about 0.3 e at most, in perchlorates, where our DFT code's match a calculation with all the electrons."}, "notes": ["Sites are numbered by element in the order of the structure's list, and are given only where an element's atoms differ by 0.05 e or more.", "A Bader charge is not an oxidation state: in a salt it's usually smaller, and in an alloy it also counts how the atoms share the space.", "Our own script averages the atoms' charges, and gives any maximum of the density on a bond between two like atoms of a non-metal or metalloid to those atoms.", "Electrons between the atoms, as in an electride, count as an atom's unless the density has a maximum there.", "The values leave out spin–orbit coupling."], "structure": {"cell": {"a": 7.452, "b": 4.02, "c": 10.548, "beta": 102.65}, "sites": [["Pd", "2e", 0.0608, 0.25, 0.4282], ["Pd", "2e", 0.5927, 0.25, 0.0878], ["Zr", "2e", 0.205, 0.25, 0.7055], ["Te", "2e", 0.5842, 0.25, 0.8307], ["Te", "2e", 0.7066, 0.25, 0.488], ["Te", "2e", 0.9678, 0.25, 0.1638]], "relaxed_in": "r²SCAN+rVV10", "starting_structure": "a calculated one from the Alexandria database"}, "values": {"mean_charges_e": {"Pd": -0.38, "Zr": 1.7, "Te": -0.32}, "charges_of_unlike_sites_e": {"Pd1": -0.46, "Pd2": -0.3, "Te1": -0.14, "Te2": -0.32, "Te3": -0.49}, "mean_basin_volumes_Å3": {"Pd": 19.5, "Zr": 14.5, "Te": 33.6}}, "ground_state": {"method": "r²SCAN+rVV10", "program": "our DFT code", "energy_above_hull_meV_per_atom": 50, "magnetic_order": "none"}, "run_times": {"this_property": ["Our DFT code, r²SCAN+rVV10 single point with Bader charges (12 atoms, 300 k-points): 32 s on 16 vCPUs (Intel Xeon)."]}}